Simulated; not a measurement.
{"material": "amorphous Si₄₆Se₅₄", "nominal_atomic_percent": {"Se": 54.0, "Si": 46.0}, "how_its_cells_were_made": "A learned potential (a NEP) cooled 6 melts of about 100 atoms (starting temperature 1200 K) at 0.7 K/ps, under 0.3 GPa, and another, PET-MAD, annealed them. VASP, in r²SCAN+rVV10 without spin, then relaxed each glass's atoms and volume at 0 K. The melts were cooled under a load, which was chosen to bring six trial glasses near their measured densities. So fast a quench leaves more disorder than a real glass has, and the composition may really crystallise or unmix.", "cell": "Number 1 of 6. One cell's values scatter about the glass's.", "atoms_in_the_cell": {"Se": 54, "Si": 46}, "structure": {"method": "A learned potential's quench, last relaxed in r²SCAN+rVV10 by our DFT code.", "cubic_cell_side_angstrom": 14.098, "positions_angstrom": {"Se": [[4.51, 3.01, 0.2], [12.58, 8.55, 12.33], [5.62, 9.27, 7.38], [10.91, 11.71, 12.42], [12.19, 13.8, 9.88], [8.83, 0.86, 7.2], [5.63, 1.46, 6.14], [0.08, 10.46, 9.72], [12.1, 6.8, 4.58], [11.97, 8.18, 8.31], [10.03, 4.76, 2.31], [8.81, 7.45, 5.81], [8.64, 12.1, 9.46], [6.62, 4.09, 3.56], [10.11, 4.03, 5.81], [12.47, 1.62, 6.66], [0.36, 3.18, 9.25], [2.31, 2.22, 4.23], [10.7, 3.23, 9.53], [13.44, 3.75, 3.64], [1.71, 0.67, 11.58], [11.49, 2.37, 13.88], [0.85, 3.28, 0.12], [3.02, 10.12, 13.12], [7.82, 10.58, 4.66], [4.96, 13.39, 13.88], [3.55, 7.84, 9.73], [5.96, 8.11, 12.31], [5.6, 9.88, 1.4], [0.52, 5.9, 6.57], [8.71, 14.07, 13.81], [6.83, 1.14, 10.52], [13.78, 13.73, 0.4], [3.54, 6.72, 0.86], [7.41, 0.48, 3.04], [10.93, 5.36, 12.2], [1.76, 8.56, 4.55], [14.08, 9.89, 0.92], [8.61, 8.09, 1.97], [11.19, 11.87, 2.51], [7.36, 5.28, 0.15], [7.46, 5.17, 8.52], [10.96, 1.17, 3.37], [2.36, 0.41, 7.39], [0.04, 13.9, 4.55], [2.02, 11.31, 6.99], [5.62, 7.59, 4.07], [11.66, 11.64, 6.86], [3.75, 12.89, 4.12], [13.4, 6.26, 1.03], [0.82, 6.34, 11.85], [9.23, 8.74, 10.67], [4.12, 2.95, 9.81], [3.27, 5.2, 4.67]], "Si": [[6.92, 8.71, 5.59], [1.41, 1.06, 13.83], [0.7, 9.54, 6.34], [5.91, 1.95, 3.93], [12.07, 10.43, 8.79], [3.24, 0.27, 0.99], [10.23, 2.56, 1.68], [11.64, 8.93, 3.95], [10.52, 1.13, 10.46], [7.61, 5.08, 10.89], [3.89, 1.08, 3.12], [8.65, 0.29, 9.41], [5.45, 5.38, 7.41], [4.12, 11.38, 0.58], [11.92, 9.76, 1.78], [0.15, 8.48, 8.49], [3.41, 2.1, 6.27], [11.74, 2.74, 4.82], [2.03, 2.79, 10.76], [8.1, 1.64, 1.18], [1.94, 4.38, 12.46], [9.3, 8.9, 4.06], [11.72, 6.89, 13.67], [9.02, 6.72, 12.05], [0.41, 11.94, 1.77], [10.46, 9.47, 12.42], [1.86, 13.11, 5.66], [4.26, 7.42, 7.58], [7.78, 2.84, 11.82], [12.18, 5.43, 2.76], [13.23, 11.96, 3.68], [2.66, 12.38, 2.06], [10.82, 11.91, 10.17], [6.0, 5.85, 12.42], [2.52, 6.94, 5.93], [3.98, 5.08, 13.37], [12.83, 10.36, 5.37], [9.73, 1.65, 12.6], [1.56, 4.91, 8.35], [1.5, 6.82, 9.68], [4.49, 8.56, 13.97], [6.79, 3.09, 13.95], [10.46, 2.43, 7.4], [3.61, 3.92, 7.78], [5.51, 5.51, 5.02], [10.32, 8.52, 0.48]]}}, "density": {"method": "The volume that VASP's r²SCAN+rVV10 gave after the learned potential's quench.", "known_error": "It was about 4% under the measured density in 32 chalcogenide glasses and films.", "g_per_cm3": 3.29}, "thermal_conductivity": {"method": "Calculated by the harmonic theory of Allen and Feldman, in r²SCAN+rVV10 without spin, by our plane-wave PAW DFT code. That relaxed the cell's atoms again at its volume, to 0.003 eV/Å, and found its force constants by perturbation theory, at 300 eV and Γ. They were interpolated to 4×4×4 wavevectors, with the long-ranged forces of the Born charges. A mode's diffusivity sums its couplings to the others by the heat flux, and we gave that sum's delta function a Gaussian's standard deviation of 0.58 meV, which is four spacings of the lower half of the modes. The modes have Bose–Einstein statistics, and the structure is frozen at every temperature. Anharmonicity, the long free paths of sound waves, any electrons' heat and a film's interfaces are left out.", "known_error": "It usually reads low, and it failed its check on changes. For about 35 chalcogenide glasses and films at room temperature, it gave a median of about 0.75 of the measured value, and 0.6 to 1.15 for eight in ten. Most bulk selenides read about 0.7, as did Ge₂Sb₂Te₅, the best-measured film, while one laboratory's films and two Te-rich glasses mostly read high. It followed the changes among bulk Ge–Ga–Se glasses, but among like tellurides it did worse than assuming none. Other temperatures are unchecked, and many such glasses soften or crystallise below 600 K.", "at_300_k_w_per_m_k": 0.2, "along_x_y_and_z_at_300_k_w_per_m_k": [0.173, 0.222, 0.206], "by_temperature_w_per_m_k": {"100 K": 0.157, "150 K": 0.177, "200 K": 0.189, "250 K": 0.196, "300 K": 0.2, "400 K": 0.205, "500 K": 0.208, "600 K": 0.209}}, "dielectric_response": {"method": "Perturbation theory in r²SCAN+rVV10 by our DFT code, on one shifted k-point, with the ions' part from the harmonic modes at Γ. One soft mode can dominate that part in a cell.", "known_error": "These weren't checked against measurements, and defect levels in a quenched cell's gap can inflate them. In 99 chalcogenide cells the electronic constant was a median 6% above that of a method in VASP, and the static one 9%.", "electronic_dielectric_constant": 6.43, "static_dielectric_constant": 8.33, "mean_born_charges_e": {"Se": -1.3, "Si": 1.53}}, "run_times": ["r²SCAN+rVV10 relaxation, perturbation theory with a field and Allen–Feldman sums in our DFT code (100 atoms): 664 s on 16 vCPUs (AMD EPYC)."]}